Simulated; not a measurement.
{"formula": "RbAg2F5", "space_group": "C2/c", "property": "effective masses", "method": {"name": "r²SCAN without spin–orbit coupling or phonons, as the bare bands' conductivity masses, averaged over each edge's carriers at 300 K", "program": "The DFT code and BoltzTraP2 26.3.1", "known_error": "We have no test on magnets or on bands as narrow as its holes', whose masses depend strongly on the functional, and whose real carriers often hop as small polarons."}, "notes": ["A carrier's mass is the harmonic mean over directions.", "The distance to the next band is the least at one k-point, among the states within 0.1 eV of the edge.", "The moments are held in their order, which a real crystal may have lost at 300 K. Another order, even of nearly the same energy, can halve or double a heavy mass.", "Coordinates of k are in the reciprocal axes of the conventional cell.", "The remaining notes are on the crystal's structure and ground state.", "r²SCAN can choose the wrong magnetic order, or give one to a crystal that really has none."], "caution": "Some of these results are doubtful; see the notes after them.", "structure": {"cell": {"a": 9.537, "b": 11.48, "c": 6.456, "beta": 126.37}, "sites": [["Rb", "4e", 0, 0.3387, 0.25], ["Ag", "4a", 0, 0, 0], ["Ag", "4c", 0.25, 0.25, 0], ["F", "4e", 0, 0.6777, 0.25], ["F", "8f", 0.163, 0.1316, 0.2305], ["F", "8f", 0.1923, 0.1205, 0.734]], "relaxed_in": "r²SCAN", "starting_structure": "a calculated one, made by putting other elements into a structure from the Materials Project or the Crystallography Open Database and relaxing it with the learned potential PET-OMat"}, "values": {"electron_mass_mₑ": 1.6, "electron_masses_by_direction_mₑ": {"at 22° from [101]": 0.91, "along b": 1.4, "at 5° from [10−1]": 14}, "electron_density_of_states_mass_mₑ": 4.9, "effective_density_of_conduction_states_at_300_K_per_cm3": 2.8e+20, "conduction_bottom_at": "zone-boundary point k = (0, 0, 0.5)", "distance_to_the_next_conduction_band_of_its_spin_eV": 0.2, "hole_mass_mₑ": 5.6, "hole_masses_by_direction_mₑ": {"along b": 3.5, "at 19° from [101]": 5.4, "at 8° from [10−1]": 16}, "hole_density_of_states_mass_mₑ": 8.1, "effective_density_of_valence_states_at_300_K_per_cm3": 5.8e+20, "valence_top_at": "zone-boundary point k = (0.5, 0.5, −0.5)", "distance_to_the_next_valence_band_of_its_spin_eV": 0.17}, "ground_state": {"method": "r²SCAN", "program": "dft", "energy_above_hull_meV_per_atom": 41, "magnetic_order": "antiferromagnetic"}, "notes_on_the_results": {"notes": ["HSE06 puts the valence top at zone-boundary point k = (0, 0, 0.5), so the holes' masses may differ from these.", "The gap of these bands, 0.75 eV, is well under HSE06's, 2.54, so their edges may be other states than the real ones, or have other shapes.", "The remaining notes are on the crystal's structure and ground state.", "The crystal's relaxation moved far from the starting structure.", "The crystal's relaxation began in space group Imma with 16 atoms in the primitive cell, and didn't keep that symmetry.", "Against the structure on which the magnetic orders were first compared, the lowest one's relaxation strains the crystal by up to 5.5% and shifts atoms by up to 0.38 Å.", "Without a U, the gap in r²SCAN of a compound with moments on an open d shell can be several times too narrow."]}, "run_times": {"this_property": ["r²SCAN single point with band energies, 6 runs (16 atoms, 150 k-points, spin-polarised): from 21 s (bands at 1 k-point) to 63 s (bands at 297 k-points) on 16 vCPUs, summing to 4.4 min.", "BoltzTraP2, band interpolation and Boltzmann transport (16 atoms, 10 bands, 624 irreducible k-points): 10 s on 4 vCPUs (AMD EPYC).", "Together these used 71 vCPU-minutes."]}}